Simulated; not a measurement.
{"formula": "In2SbAs", "space_group": "I-42d", "property": "Raman spectrum", "method": {"name": "harmonic modes at Γ, from force constants by displacements in r²SCAN+rVV10, and Born charges and Raman tensors by perturbation theory in r²SCAN, with Placzek's formula for a powder's areas at 532 nm and 300 K, off resonance", "program": "The DFT code, with our own scripts for the modes, their symmetries and their areas", "known_error": "In our tests on 40 insulators, half of 110 measured Raman lines were met within 1.4%, and nine in ten within 7%."}, "notes": ["Strongest means of largest area. Widths aren't calculated, and a narrow line may stand taller.", "Only a few kinds of bond are examined in naming a mode's motion, so it may also stretch others.", "The k-points can move a metal's low modes far: in our tests a denser mesh raised one by half in one metal, and made a large imaginary one real in another.", "The values leave out spin–orbit coupling."], "caution": "Some of these results are doubtful; see the notes after them.", "structure": {"cell": {"a": 6.307, "c": 12.569}, "sites": [["In", "8d", 0.2728, 0.25, 0.125], ["Sb", "4a", 0, 0, 0], ["As", "4b", 0, 0, 0.5]], "relaxed_in": "r²SCAN+rVV10", "starting_structure": "a calculated one from the Alexandria database"}, "values": {"lines_allowed_by_symmetry": 13, "strongest_line_cm-1": null, "strongest_line_percent_of_area": null, "strongest_line_efficiency_1e-9_per_cm_per_sr": null, "total_efficiency_1e-9_per_cm_per_sr": null, "lines": [{"frequency_cm-1": 44, "symmetry": "E", "area_percent_of_strongest": null, "kinetic_energy_and_motion": "In 62%, Sb 29%"}, {"frequency_cm-1": 59, "symmetry": "E", "area_percent_of_strongest": null, "kinetic_energy_and_motion": "In 71%, As 18%"}, {"frequency_cm-1": 67, "symmetry": "B1", "area_percent_of_strongest": null, "kinetic_energy_and_motion": "In 60%, Sb 30%"}, {"frequency_cm-1": 68, "symmetry": "B2", "area_percent_of_strongest": null, "kinetic_energy_and_motion": "In 63%, Sb 20%, As 17%"}, {"frequency_cm-1": 141, "symmetry": "A1", "area_percent_of_strongest": null, "kinetic_energy_and_motion": "In 100%"}, {"frequency_cm-1": 152, "symmetry": "E", "area_percent_of_strongest": null, "kinetic_energy_and_motion": "Sb 64%, As 26%; stretches In–Sb"}, {"frequency_cm-1": 161, "symmetry": "B1", "area_percent_of_strongest": null, "kinetic_energy_and_motion": "Sb 68%, In 19%; stretches In–Sb"}, {"frequency_cm-1": 176, "symmetry": "B2", "area_percent_of_strongest": null, "kinetic_energy_and_motion": "Sb 51%, In 49%; stretches In–Sb"}, {"frequency_cm-1": 179, "symmetry": "E", "area_percent_of_strongest": null, "kinetic_energy_and_motion": "Sb 58%, In 41%; stretches In–Sb"}, {"frequency_cm-1": 199, "symmetry": "E", "area_percent_of_strongest": null, "kinetic_energy_and_motion": "As 60%, In 33%; stretches In–As"}, {"frequency_cm-1": 204, "symmetry": "B1", "area_percent_of_strongest": null, "kinetic_energy_and_motion": "As 76%, In 21%; stretches In–As"}, {"frequency_cm-1": 213, "symmetry": "B2", "area_percent_of_strongest": null, "kinetic_energy_and_motion": "As 66%, In 34%; stretches In–As"}, {"frequency_cm-1": 216, "symmetry": "E", "area_percent_of_strongest": null, "kinetic_energy_and_motion": "As 69%, In 30%; stretches In–As"}], "optical_modes_by_where_symmetry_allows_them": {"Raman": "A1 + 3B1", "Raman and infrared": "3B2 + 6E", "neither Raman nor infrared": "2A2"}, "mean_electronic_permittivity": null}, "ground_state": {"method": "r²SCAN+rVV10", "program": "dft", "energy_above_hull_meV_per_atom": 9, "magnetic_order": "none"}, "notes_on_the_results": {"notes": ["Those differ slightly, which adds to the error of any difference between the runs, and can by itself fail a check.", "In r²SCAN+rVV10 the crystal has almost no gap, so any laser would be in resonance.", "In r²SCAN+rVV10 the gap is only 0.06 eV, under our limit of 0.1 eV, below which the response to a field may not be converged.", "In r²SCAN+rVV10 the least direct gap is only 0.06 eV, under our limit of 0.7 eV, below which a response of third order depends strongly on the gap, and may not be converged. So the lines' areas, the permittivity and any longitudinal frequency are unsettled, and nothing that rests on them counts as a value.", "Its lines under 50 cm⁻¹ aren't counted among the strongest, in the shares or in the efficiencies. They lie close to the laser's own line, and their areas go nearly as the inverse square of an unsure frequency. As calculated, and in percent of the strongest line above 50 cm⁻¹, the area is under 1 at 44 cm⁻¹.", "By the unsettled areas, the line of largest area above 50 cm⁻¹, at 199 cm⁻¹ and of symmetry E, has an efficiency of 256179 × 10⁻⁹ per cm and steradian, and 39% of the area of all the transverse lines above 50 cm⁻¹. Together, they have 662628 × 10⁻⁹ per cm and steradian.", "With a least direct gap of only 0.06 eV in r²SCAN+rVV10, the Raman strengths are rough, and in our test a gap of 1.2 eV gave ZnO the wrong strongest line. They grow fast as a gap narrows, so any error in the gap shows in them, and a laser of 2.33 eV that is near the real gap, or above it, gives other strengths, by resonance.", "Polar modes are given at their transverse frequencies, with only the Raman area that is scattered within about 15 cm⁻¹ of those. Their longitudinal and oblique waves scatter at other frequencies, up to 223 cm⁻¹, and are left out of the lines, the total and the shares.", "A separate calculation of its harmonic spectrum, by frozen waves, found no imaginary mode at its own wavevectors.", "The remaining notes are on the crystal's structure and ground state.", "In r²SCAN+rVV10, a gap as narrow as this crystal's is often half the real one, or less."]}, "run_times": {"this_property": ["r²SCAN+rVV10 finite-difference Γ-point phonons with their ground state (8 atoms, 392 k-points): 5.0 min on 16 vCPUs (AMD EPYC).", "r²SCAN+rVV10 finite-difference Γ-point phonons with their ground state (8 atoms, 147 k-points): 59 s on 16 vCPUs (AMD EPYC).", "r²SCAN DFPT permittivity and Born charges with their ground state (8 atoms, 147 k-points, 245-point k-mesh for the density and further k-points of its own for the field's response): 57 s on 16 vCPUs (AMD EPYC).", "r²SCAN DFPT Raman tensors and χ⁽²⁾ with their ground state (8 atoms, 4×4×4 k-mesh, 8×8×8 k-mesh for the density and further k-points of its own for the field's response): 22 min on 16 vCPUs (AMD EPYC).", "Together these used 7.7 vCPU-hours."]}}